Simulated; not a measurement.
{"formula": "LiCaYBr6", "space_group": "P-31c", "property": "point defect", "of": {"defect": "Li on Ca's site"}, "method": {"name": "r²SCAN+rVV10 supercell at one k-point, searched from several starting structures in PBEsol, corrected for its size, and set against HSE06's band edges", "program": "VASP 6.6.1, with our DFT code for the band edges and the permittivity, and pydefect 0.10.1 for the correction", "known_error": "This sort of defect wasn't checked systematically, but donors' levels deeper than 0.1 eV were 0.4 eV from measured ones on average, and anion vacancies' 0.6 eV, and localised holes were up to 0.8 eV too deep; formation energies were 0.5 eV off for Schottky and Frenkel pairs, nearly all in halides, and a like calculation of neutral oxygen vacancies was 0.8 eV off."}, "notes": ["Charges from +3 to −1 were calculated, in a supercell of 54 atoms whose images lie 12.0 Å apart. There, at one mean-value k-point, away from Γ, VASP relaxed 22 defect structures with PBEsol, and then, with r²SCAN+rVV10, the best at each charge that the defect held. A relaxation stops, often at its first step in the second functional, once it is predicted to gain under 4 meV more in the first or 8 meV in the second, and that gain is counted. One that runs out of steps may have up to 50 meV left. The size correction (after Kumagai and Oba) uses a static permittivity of 8.3 to 8.7 by axis.", "The remaining notes are on the crystal's structure and ground state.", "The gap of a halide in r²SCAN+rVV10 is typically 25 to 35% too narrow, by our tests."], "caution": "Some of these results are doubtful; see the notes after them.", "structure": {"cell": {"a": 6.932, "c": 12.756}, "sites": [["Li", "2c", "1/3", "2/3", 0.25], ["Ca", "2b", 0, 0, 0], ["Y", "2d", "2/3", "1/3", 0.25], ["Br", "12i", 0.0074, 0.3499, 0.127]], "relaxed_in": "r²SCAN+rVV10", "starting_structure": "a calculated one from the Alexandria database"}, "values": {"host_band_gap_eV": 5.22, "stable_charges": [0, -1], "further_charges_may_be_stable": true, "transition_levels": [{"charges": "0/-1", "above_valence_band_eV": 1.14, "below_conduction_band_eV": 4.08, "kind": "hole localised at the defect"}], "formation_energy_with_fermi_level_at_valence_band_top_eV": {"+1": 1.79, "0": 1.62, "-1": 2.76}, "formation_energy_with_fermi_level_in_mid_gap_eV": 0.15, "growth_for_these_energies": {"favours_the_defect": "most", "chemical_potentials_from_elements_at_0_K_eV": {"Li": -2.39, "Ca": -4.74}, "in_equilibrium_with": ["the phases into which the crystal would decompose, in its place", "Br₂ gas at 1000 K and 1 bar", "solid LiBr from the Materials Project", "solid CaBr₂ from Alexandria"]}, "opposite_growth": {"chemical_potentials_from_elements_at_0_K_eV": {"Li": -0.8, "Ca": -1.56}, "in_equilibrium_with": ["the phases into which the crystal would decompose, in its place", "solid LiBr from the Materials Project", "solid CaBr₂ from Alexandria", "solid YBr₃ (structure by analogy)", "solid Y₂Br₅ (structure by analogy)"], "adds_to_formation_energy_eV": 1.59}, "unpaired_electrons": {"0": 1, "-1": 0}, "capture_of_a_carrier": {"charge_before": 0, "captures": "electron", "zero_phonon_line_eV": 4.08, "relaxation_energy_eV": 1.21, "mean_phonon_energy_meV": 21, "huang_rhys_factor": 58.0, "classical_barrier_to_nonradiative_capture_eV": 1.7, "emission_peak_if_radiative_eV": 2.87, "emission_width_at_300_K_eV": 0.6}}, "ground_state": {"method": "r²SCAN+rVV10", "program": "our DFT code", "energy_above_hull_meV_per_atom": 9, "magnetic_order": "none"}, "notes_on_the_results": {"notes": ["Aligned by the mean electrostatic potential, HSE06's valence-band top lies 0.45 eV below r²SCAN+rVV10's, and its conduction-band bottom 0.31 eV above r²SCAN+rVV10's, whose gap is 4.46 eV with the supercell's settings. Unless it is said below, a deep level stays put while those edges move, so its depth changes by that edge's shift.", "At the level (0/−1) the hole is localised on a pair of Br that were 3.91 Å apart. Its energy is taken from the orbital that it empties, in the distorted cell with that orbital filled, since r²SCAN would spread it out, and moves with the valence-band top from r²SCAN to HSE06. It isn't known whether the defect can turn positive, since no starting structure put a second hole into the first one's distortion.", "At a charge of −1, it has 6 Br at 2.79 to 2.93 Å, where Ca had 6 Br at 2.90 Å. At a charge of 0 the defect has the localised hole. It is shared by two Br, which close from 3.91 to 3.07 Å and hold 60% and 31% of its orbital.", "At a charge of +1 it or the atoms near it can rearrange, but the best such structure that was found misses being stable by 0.17 eV where it comes nearest: it has 3 Br at 2.49 to 2.61 Å, where Ca had 6 Br at 2.90 Å (of which 3 Br are now 3.13 to 3.51 Å away), and lies 0.8 Å off the site, and one Br atom has moved 3.1 Å off its site, and two Br have formed a bond of 2.46 Å.", "These energies put the crystal 9 meV per atom above its competing phases of other formulas, which is within the functional's error, so it is taken as level with them, which narrows the chemical potentials' range or fixes them.", "At a charge of 0 the defect can capture an electron from the conduction-band bottom, which frees 4.08 eV. The atoms then move, by 7.8 amu^½ Å in mass-weighted distance, and give 1.21 eV to phonons, so the emission peaks at 2.87 eV. Of that relaxation, 0.29 eV is the correction for the cell's size, mostly for the ions' polarisation beyond it. The motion and its forces are only those within the cell. By the forces that set off that motion, the phonons' mean energy is 21 meV, and so the Huang–Rhys factor is 58. That makes the band 0.37 eV wide at half its height in the cold, and 0.60 eV at 300 K. The two states' parabolas cross 1.7 eV up, which is the classical barrier to capture without light. Any error in HSE06's gap passes into these energies. Stiff modes rule the phonons' mean energy, so the Huang–Rhys factor is a lower bound. The electron is taken from its band's edge, though by this method it first traps itself in this crystal, by 0.31 eV, which would lower the zero-phonon line by as much. In our tests in GaN, this method's emission peaks were 0.15 to 0.9 eV too low.", "By this method a hole also traps itself in the perfect crystal, by 0.63 eV, so no more than the rest of its depth binds it to the defect.", "Br₂ is taken as no richer than at 1000 K and 1 bar, and all else is at 0 K. With the Fermi level less than 2.45 eV below the conduction-band bottom its energy is below zero, so it would form until it had pushed the Fermi level back.", "Only the nearest neighbours are listed, so longer bonds may be left out. HSE06 often makes so wide a gap too narrow, by a few tenths of an eV or, in the widest, by over 2 eV, so levels may lie further from one edge or both than is given, and one just inside the true gap may be missed. The edges' error also passes into the formation energies of charged states, and of those with a shallow or localised carrier."]}, "run_times": {"this_property": ["Our DFT code, r²SCAN single point, 2 runs (18 atoms): 13 s (32 k-points) and 17 s (75 k-points) on 4 vCPUs (Intel Xeon).", "Our DFT code, r²SCAN single point with band energies (18 atoms, 32 k-points, bands at 25 k-points): 7 s on 16 vCPUs (Intel Xeon).", "Our DFT code, r²SCAN single point with band energies, 2 runs (18 atoms): 18 s (48 k-points, bands at 4 k-points) and 19 s (32 k-points, bands at 9 k-points) on 4 vCPUs (Intel Xeon).", "Our DFT code, HSE06 single point (18 atoms, 12 k-points): 29 s on 16 vCPUs (Intel Xeon).", "Our DFT code, r²SCAN DFPT Γ-point phonons, permittivity and Born charges with their ground state (18 atoms, 32 k-points, further k-points of its own for the field's response): 39 s on 16 vCPUs (Intel Xeon).", "pydefect, finite-size charge corrections, 29 runs: 2 to 4 s each on 4 vCPUs (Intel Xeon), summing to 71 s.", "Its runs, timed or not, include those on the perfect crystal, and any on an element, but not those behind its hull of competing phases."]}}